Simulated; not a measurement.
{"formula": "LaCoSn3", "space_group": "Cmmm", "property": "Mössbauer parameters", "of": {"nucleus": "119Sn"}, "method": {"name": "r²SCAN", "program": "dft", "known_error": "In our tests its isomer shifts missed 27 measured ones by 0.12 mm/s on average, and its splittings were typically a quarter off, and too large for tin(II)."}, "notes": ["The parameters are for atoms at rest. Velocities are for the γ ray of 23.87 keV. The splitting has the sign of eQVzz, for the excited level's tabulated quadrupole moment Q of −132 mb (Stone, IAEA, INDC(NDS)-0833, 2021). A site's number counts its element's sites in the structure's order.", "The hyperfine field rests on the calculated magnetic order, leaves out its orbital and dipolar parts, and isn't given as a value. At Sb in Pd₂MnSb it was 15% too large (Phys. Rev. C 13, OSTI 7362589).", "The isomer shift is against CaSnO₃ or SnO₂, from the density at the nucleus by a straight line that is fitted to the measured shifts of 27 sites. How well it ranks similar crystals hasn't been tested.", "Spin–orbit coupling is left out, which can move the gradients at and beside Sn. In our tests it moved some heavy elements' by next to nothing, and Bi's in Bi₂Se₃ by over half.", "The gradients are those of the magnetic state, whose order, uneven filling of the orbitals or slight distortion can give a site a gradient or an asymmetry that the structure's symmetry forbids.", "The remaining notes are on the crystal's structure and ground state.", "r²SCAN puts the magnetic metals Cr, Fe and Co too low in energy beside many of their compounds, so one that has been made can seem unstable, most of all where that element is among its competing phases. r²SCAN puts grey tin, the reference for Sn, about 0.1 eV per atom too far below white tin, the metal (against the real difference in Mehl et al., arXiv:2010.07168). So a metal's formation energy can be about 0.1 eV too high for each Sn atom, as our fit to measured intermetallics also finds, with a wide scatter. That changes its energy above the hull only where elemental Sn is a competing phase.", "r²SCAN can give a metal moments that are too large, or that the real one lacks, and can choose the wrong order."], "caution": "The crystal's structure or ground state is in some doubt; see the notes after the results.", "structure": {"cell": {"a": 4.543, "b": 23.899, "c": 4.525}, "sites": [["La", "4i", 0, 0.169, 0], ["Co", "4j", 0, 0.3912, 0.5], ["Sn", "4i", 0, 0.4396, 0], ["Sn", "4j", 0, 0.0606, 0.5], ["Sn", "4j", 0, 0.2871, 0.5]], "relaxed_in": "r²SCAN", "starting_structure": "a calculated one from the Alexandria database"}, "values": {"sites": {"Sn1": {"isomer_shift_mm_per_s": 1.93, "quadrupole_splitting_mm_per_s": -1.58, "Vzz_1e21_V_per_m2": 19.0, "asymmetry": 0.1, "Vzz_axis": "along a", "contact_hyperfine_field_T": null}, "Sn2": {"isomer_shift_mm_per_s": 1.94, "quadrupole_splitting_mm_per_s": -1.57, "Vzz_1e21_V_per_m2": 18.9, "asymmetry": 0.16, "Vzz_axis": "along c", "contact_hyperfine_field_T": null}, "Sn3": {"isomer_shift_mm_per_s": 1.89, "quadrupole_splitting_mm_per_s": -1.02, "Vzz_1e21_V_per_m2": 12.3, "asymmetry": 0.11, "Vzz_axis": "along a", "contact_hyperfine_field_T": null}}, "mean_isomer_shift_mm_per_s": 1.92}, "ground_state": {"method": "r²SCAN", "program": "dft", "energy_above_hull_meV_per_atom": 23, "magnetic_order": "ferromagnetic", "kind_of_order_is_decided_in_this_method": false}, "notes_on_the_results": {"notes": ["At Sn1 the calculation gives a contact hyperfine field of −1.6 T, counted as positive along the crystal's net spin moment.", "At Sn2 the calculation gives a contact hyperfine field of −4.0 T, counted as positive along the crystal's net spin moment.", "At Sn3 the calculation gives a contact hyperfine field of +0.8 T, counted as positive along the crystal's net spin moment.", "By Löwdin's projections, Sn1's valence shell holds 1.42 s and 2.71 p electrons, of which the p orbital along the axis of Vzz holds 0.80 electrons, and the two across it 0.96 each on average; Sn2's valence shell holds 1.42 s and 2.71 p electrons, of which the p orbital along the axis of Vzz holds 0.80 electrons, and the two across it 0.96 each on average; Sn3's valence shell holds 1.36 s and 2.91 p electrons, of which the p orbital along the axis of Vzz holds 0.86 electrons, and the two across it 1.03 each on average. These counts move charge from anions to cations, so they compare only between sites with like neighbours, and to about 0.03 electron. In our tests an imbalance of under 0.2 electron followed the gradient poorly. In a few test crystals an s electron was worth about +3.6 mm/s of shift, and a p electron −0.4.", "The remaining notes are on the crystal's structure and ground state.", "Another structure of this formula, one built by analogy with a form of LaCoGe₃, in space group I4mm, lies 7 meV per atom below the crystal.", "The magnetic order is undecided, since the lowest states are too close to rank with confidence."]}, "run_times": {"this_property": ["r²SCAN single point with electric field gradients, 2 runs (10 atoms, spin-polarised): 41 s (800 k-points) and 92 s (1,800 k-points) on 16 vCPUs (AMD EPYC).", "r²SCAN single point (10 atoms, 432 k-points, spin-polarised): 39 s on 16 vCPUs (AMD EPYC).", "Together these used 46 vCPU-minutes."]}}